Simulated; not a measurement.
{"title": "A matched pair for the selective deposition of Ru: Ru(tmm)(CO)₃, with SiMe₂(NMe₂)₂ as the inhibitor, on Ru(0001) and on Si₃N₄", "precursor": "Ru(tmm)(CO)₃ [tricarbonyl(trimethylenemethane)ruthenium]", "inhibitor": "SiMe₂(NMe₂)₂ [bis(dimethylamino)dimethylsilane]", "co-reactant": "H₂ [hydrogen]", "series": ["Selective deposition: each precursor, after SiMe₂(NMe₂)₂ [bis(dimethylamino)dimethylsilane], on two surfaces. The first is bare Ru(0001), and the second is amorphous Si₃N₄ with 4.3 NH₂ and 4.3 NH per nm²", "Selective deposition: Ru(tmm)(CO)₃ [tricarbonyl(trimethylenemethane)ruthenium], after SiMe₂(NMe₂)₂ [bis(dimethylamino)dimethylsilane], on two surfaces. The first is bare Ru(0001), and the second is each member in turn"], "method": "Plane-wave PAW DFT, on periodic slabs. Learned potentials quenched any glass and proposed the poses and paths, and r²SCAN+rVV10 refined the lowest, so it gives the structures, bond lengths and charges. The other functionals' energies are single points on those structures, with hybrids only where the slab has a gap. A lower pose or path may exist, and only a few sorts of first reaction were searched. On a layer those were up to three sorts at what is left of the surface, and one attack on the inhibitor.", "known_errors": "Such calculations failed our test of whether they predict a measured selectivity. A kinetic rule, which we fixed beforehand, turned their energies into a call of growth on one surface, on the other, or with no selectivity. It was right for 22 of 50 published cases (44%), where always saying “no selectivity” is right for 25. Of the 25 selective cases it got 6 and had 3 backwards, and it called 9 of the other 25 selective. Where all the functionals agreed it was right for 19 of 38. On 24 further cases it got 11, as does that same guess. This tests the slabs, the energies and that rule together, and says nothing of any one energy's accuracy. The simpler comparisons of rates that are given here weren't tested themselves, and neither they nor the methods' agreement should be read as a forecast of whether or where a film grows. Each surface is one small, ideal patch, which is taken to stay as it is. A rate is that of the most reactive site that was found, however scarce, so a face with few such sites can seem as reactive as one with many. Steps, grain boundaries, dirt, later reactions, the precursor's decomposition in the gas and the growth of nuclei are left out, so a ratio of first steps' rates isn't a film's selectivity. This method's transition states missed our check against measurements: r²SCAN+rVV10 put 18 of 19, mostly of small molecules on silicon and metals, lower against the gas than experiments do, and was off by 0.38 eV on average (76% of their mean size, or 3.7 decades in a rate at 250 °C), and rev-vdW-DF2 by 0.30 eV (59%). A second check judged r²SCAN+rVV10's mean errors by pass marks that we fixed beforehand. Its measurements are mostly of small molecules, and its desorptions mostly of weakly bound ones, near 200 K. The 55 free-energy barriers to desorption from metals were 22% off, mostly too high, which passes, but is no better than guessing one value for all (rev-vdW-DF2 was 30% off, mostly too low, and misses). Without Au and Ag r²SCAN+rVV10's error is 32%, which would miss. The 31 on bare oxides and graphite were 18% off, which passes (rev-vdW-DF2 was 29% off, and misses). The 20 prefactors of desorption were 1.5 decades off, mostly too high, which only just passes, but is no better than guessing one value for all. The 16 free-energy barriers to a first reaction on metals were 26% off, mostly too low, which misses (rev-vdW-DF2 was 26% off, mostly too low, and misses). The 14 free-energy barriers to a layer's decomposition on metals were 51% off, mostly too high, which misses, and is no better than guessing one value for all (rev-vdW-DF2 was 50% off, and misses). The worst was four times too high, in a perfect layer that left its fragments no free site, and 3 more layers gave no value. The 10 chances that a precursor reacts at a collision were 4.2 decades off, too high in 8, which misses, and is no better than guessing one value for all (rev-vdW-DF2 was 4.0 decades off, too high in 8, and misses). About half of those references are our estimates from the dose that saturates a face, whereas the calculation is for its best site. The 12 chances that H₂ or CH₄ reacts at a collision with a metal were 1.6 decades off, too high in 12, which passes (rev-vdW-DF2 was 1.0 decades off, too high in 10, and passes). The 43 full layers' densities were 27% off, which misses. On metals the outcome was right for 42 of 43 molecules that react on heating, and 18 of 27 that leave whole, which misses. Another 5 of its slowest cases hadn't ended. No rate was checked for a precursor of Mo, Ru or Hf, on a native oxide, or for any precursor on a layer. The Si₃N₄ slab isn't in its lowest form. The values here count from the slab as it was prepared, unless they say otherwise.", "definitions": "Energies are electronic ones, in eV, with no zero-point term. A binding energy, a top and a reaction energy count from the surface and the molecule apart, and are negative where they lie lower. A reaction's top is its highest saddle, or what stands in for one, and its products may lie higher still. Its barrier is that top above the whole molecule's bound state, as it's given. No barrier was searched between that state and the gas or a path's start, so the desorption barrier is taken as the binding's size. A reaction's values are those of the site where its path was followed, and its product may lie lower at another. A table of the fastest reaction's rates takes each method's own fastest at each temperature. But on a layer each reaction's way in from the gas was followed too, and gives the top where it's the harder step. A layer's loss counts from the intact layer, with any co-reactant apart. It's that of one of the better-held molecules, so a weaker one may go sooner, and the last ones later. A method that has no value for it is given r²SCAN+rVV10's in the fates. Those and the uptakes are a freshly dosed layer's, before any co-reactant. A star marks what is bound to the surface, and ·H a molecule or ligand that has taken up a hydrogen.", "rates": {"about": "Rates are by transition-state theory, from each named method's energies on r²SCAN+rVV10's structures, with a value for each temperature. The spread is the range of the methods' logarithms. rev-vdW-DF2 and optB88-vdW are close kin, so their agreement shows little. Gases are ideal, with their translation, rigid rotation, symmetry number and spin. Calculated vibrations are r²SCAN+rVV10's harmonic ones, of the whole molecule and of the surface's light atoms that it engages. A small imaginary one counts as real, and any under 50 cm⁻¹ is raised to that. Estimated vibrations come from a rule of ours, which turns a gas's rigid motions into soft vibrations and is fitted to calculated ones, so their prefactors are only typical ones. On 919 calculated states, most of them outside that fit, it misses the free energy's thermal part by 12% on average (about 13-fold in a rate at 280 °C), and by far more with bulky ligands, so it's shifted to match a like calculated state where there is one. For a bulky precursor that is bonded or reacting on an insulator's layer, that shift instead comes from fits of ours to how tightly its structure is held, made on about 4,000 calculated states. With each face left out in turn, they miss those states' thermal part by 5% on average (about threefold in a rate at 250 °C). They're less sure in the most crowded states, and at a top that is no saddle. On a conductor's layer the same fits are used, and are less sure, since they were made on insulators. They're corrected there by half of their mean miss on the clean face, for that precursor or else for others. Every site is taken to cover 0.2 nm², to match the calculated one, to ignore its neighbours and to trap each molecule that strikes it while it's empty. Desorption follows from that by detailed balance. “At once” marks a constant over kT/h, about 10¹³ s⁻¹, where this theory fails and no spread is given. A reaction's rate is how fast an unreacted site is converted for good, if that were its only reaction. A product can fall back until its by-product leaves, or until a further step uses it up, which is assumed to take a second. Only the time that a site spends unreacted is counted, so a rate can exceed that step's. A layer's group that leaves as a molecule counts as lost only once it's in the gas. An H atom that splits off an arriving molecule on a metal is assumed not to return. The rate includes the wait for a molecule, so it can't exceed the collisions, and methods that all reach that limit may still differ on the barrier. Tunnelling, other conformers and a weakly bound molecule's free gliding are left out, so the spread isn't the whole error. These are single steps on an ideal face, and not rates of growth.", "celsius": [150, 250, 350], "pressures_Pa": {"precursor": 10, "inhibitor": 100, "co-reactant": 100}}, "surfaces": {"Ru(0001)": {"is": "bare Ru(0001)", "work_function_eV": {"r²SCAN+rVV10": 5.15}}, "Si₃N₄": {"is": "amorphous Si₃N₄ with 4.3 NH₂ and 4.3 NH per nm²", "note": "This is one patch of 1.2 nm² of one glass, whose sites differ from each other and from other patches'. Its top has tetrahedra that share an edge, which may be unusually reactive.", "slab's_band_edges_from_the_vacuum_eV": {"r²SCAN+rVV10": {"highest_filled": -4.53, "lowest_empty": -0.76}, "HSE06-D3(BJ)": {"highest_filled": -5.15, "lowest_empty": -0.75}}}}, "precursor_on_the_clean_surfaces": {"Ru(0001)": {"cell": "1.01 nm², 64 atoms before the gas, 3×3 k-points and 540 eV", "doubts": ["Some of these results are doubtful; see the notes after them."], "whole_molecule": {"held_by": "10 bonds between its C and the face's Ru, 3 bonds between its Ru and the face's Ru and 1 bond between its O and the face's Ru", "shortest_distances_Å": {"its C to the face's Ru": 2.0, "its Ru to the face's Ru": 2.66, "its O to the face's Ru": 2.19}, "its_most_stretched_bond": "Ru–C, by 61%", "bader_charge_of_the_bound_molecule_e": -1.39, "binding_energy_eV": {"r²SCAN+rVV10": -4.17, "rev-vdW-DF2": -3.54, "optB88-vdW": -3.2, "spread": "0.97 eV (23%)"}, "vibrations": "calculated", "desorption": {"log10_prefactor_per_second_at_250_C": 18.9, "log10_rate_constant_per_second": {"r²SCAN+rVV10": [-32.3, -22.5, -15.8], "rev-vdW-DF2": [-24.7, -16.3, -10.7], "optB88-vdW": [-20.7, -13.1, -8.0], "spread": [11.6, 9.4, 7.8]}}}, "fastest_reaction_by_r²SCAN+rVV10_at_250_C": {"equation": "Ru(tmm)(CO)₃ → C₇H₅O₃Ru* + H*, by C–H scission", "doubts": ["Its top is the highest structure on the lowest way through all that DFT's search calculated, and may be no true saddle.", "Some of these results are doubtful; see the notes after them."], "sort": "scission of one of its C–H bonds", "lengths_at_its_top_Å": {"C–H, parting": 1.57}, "bader_charge_of_the_gas's_atoms_at_its_end_e": -1.74, "reaction_energy_eV": {"r²SCAN+rVV10": -4.55, "rev-vdW-DF2": -3.88, "optB88-vdW": -3.49, "spread": "1.06 eV (23%)"}, "vibrations": "calculated", "log10_prefactor_per_second_at_250_C": 13.1, "notes_on_the_results": {"doubts": ["An approximate top stands in for its transition state, so its rate is rough."]}}, "other_reactions": [{"equation": "Ru(tmm)(CO)₃ → Ru(tmm)(CO)₂* + CO*", "doubts": ["Some of these results are doubtful; see the notes after them."], "r²SCAN+rVV10": {"reaction_energy_eV": -4.26}, "notes_on_the_results": {"doubts": ["At 250 °C its product mostly falls back.", "Its top has no imaginary vibration among the atoms that were moved, so it's very flat, or needs more of the face to move.", "Its reaction energy is that of a lower form of the product, to which no way was calculated."]}}], "notes_on_the_results": {"doubts": ["The bound molecule has a bond far longer than in the gas (Ru–C, by 61%), so it's only loosely called whole. Its binding, and the barriers that count from it, are those of a molecule that has already opened or partly come apart."]}}, "Si₃N₄": {"cell": "1.16 nm², 105 atoms before the gas, 1×1 k-points and 540 eV", "whole_molecule": {"held_by": "no bond or hydrogen bond, going by distances", "shortest_distances_Å": {"its H to the face's N": 2.42}, "bader_charge_of_the_bound_molecule_e": -0.03, "binding_energy_eV": {"r²SCAN+rVV10": -0.68, "rev-vdW-DF2": -0.58, "optB88-vdW": -0.78, "HSE06-D3(BJ)": -0.76, "ωB97M-V": -0.72, "spread": "0.20 eV (29%)"}, "vibrations": "calculated", "desorption": {"log10_prefactor_per_second_at_250_C": 17.0, "log10_rate_constant_per_second": {"r²SCAN+rVV10": [10.3, 11.6, 12.4], "rev-vdW-DF2": [11.5, 12.6, "at once"], "optB88-vdW": [9.1, 10.6, 11.7], "HSE06-D3(BJ)": [9.3, 10.8, 11.8], "ωB97M-V": [9.8, 11.2, 12.1], "spread": [2.4, 2.0, null]}}}, "fastest_reaction_by_r²SCAN+rVV10_at_250_C": {"equation": "Ru(tmm)(CO)₃ → Ru(tmm)(CO)₂* + CO", "sort": "loss of its CO to the gas", "lengths_at_its_top_Å": {"Ru–C, parting": 2.59, "Ru–N, forming": 2.79}, "reaction_energy_with_the_by_product_in_the_gas_eV": {"r²SCAN+rVV10": 0.4, "rev-vdW-DF2": 0.5, "optB88-vdW": 0.27, "HSE06-D3(BJ)": 0.17, "ωB97M-V": 0.06, "spread": "0.44 eV (110%)"}, "desorption_barrier_of_the_by_product_eV": {"r²SCAN+rVV10": 0.23, "rev-vdW-DF2": 0.2, "optB88-vdW": 0.27, "HSE06-D3(BJ)": 0.23, "ωB97M-V": 0.22, "spread": "0.07 eV (30%)"}, "vibrations": "calculated", "log10_prefactor_per_second_at_250_C": 13.0}, "other_reactions": [{"equation": "N–H* + Ru(tmm)(CO)₃ → N–Ru(CO)₃(tmm·H)*", "doubts": ["Some of these results are doubtful; see the notes after them."], "r²SCAN+rVV10": {"reaction_energy_eV": -0.41}, "notes_on_the_results": {"doubts": ["At 250 °C its product mostly falls back.", "Its saddle is very loose, or another motion's.", "Its reaction energy is that of a lower form of the product, to which no way was calculated."]}}, {"equation": "Ru(tmm)(CO)₃ → RuC₇H₆O₃(NH₂)*, with what it took from the face in brackets", "r²SCAN+rVV10": {"reaction_energy_eV": -0.61}}]}}, "inhibitor_on_the_clean_surfaces": {"Ru(0001)": {"cell": "1.01 nm², 64 atoms before the gas, 3×3 k-points and 510 eV", "whole_molecule": {"held_by": "2 bonds between its N and the face's Ru", "shortest_distances_Å": {"its N to the face's Ru": 2.3}, "its_most_stretched_bond": "Si–N, by 4%", "bader_charge_of_the_bound_molecule_e": 0.05, "binding_energy_eV": {"r²SCAN+rVV10": -2.08, "rev-vdW-DF2": -1.63, "optB88-vdW": -1.66, "spread": "0.45 eV (22%)"}, "vibrations": "calculated", "desorption": {"log10_prefactor_per_second_at_250_C": 20.5, "log10_rate_constant_per_second": {"r²SCAN+rVV10": [-3.6, 1.0, 4.1], "rev-vdW-DF2": [1.7, 5.3, 7.8], "optB88-vdW": [1.4, 5.0, 7.5], "spread": [5.3, 4.3, 3.7]}}}, "fastest_reaction_by_r²SCAN+rVV10_at_250_C": {"equation": "SiMe₂(NMe₂)₂ → C₆H₁₇N₂Si* + H*, by C–H scission", "doubts": ["Some of these results are doubtful; see the notes after them."], "sort": "scission of one of its C–H bonds", "lengths_at_its_top_Å": {"C–H, parting": 1.42}, "bader_charge_of_the_gas's_atoms_at_its_end_e": -0.55, "reaction_energy_eV": {"r²SCAN+rVV10": -2.75, "rev-vdW-DF2": -2.23, "optB88-vdW": -2.15, "spread": "0.60 eV (22%)"}, "vibrations": "calculated", "log10_prefactor_per_second_at_250_C": 12.3, "notes_on_the_results": {"doubts": ["Its reaction energy is that of a lower form of the product, to which no way was calculated."]}}, "other_reactions": [{"equation": "SiMe₂(NMe₂)₂ → SiMe₂(NMe₂)* + NMe₂*", "r²SCAN+rVV10": {"reaction_energy_eV": -2.41}, "notes_on_the_results": {"doubts": ["At 250 °C its product mostly falls back."]}}]}, "Si₃N₄": {"cell": "1.16 nm², 105 atoms before the gas, 1×1 k-points and 510 eV", "whole_molecule": {"held_by": "1 hydrogen bond between its N and the face's H", "shortest_distances_Å": {"its N to the face's H": 2.31}, "bader_charge_of_the_bound_molecule_e": 0.0, "binding_energy_eV": {"r²SCAN+rVV10": -0.75, "rev-vdW-DF2": -0.66, "optB88-vdW": -0.92, "HSE06-D3(BJ)": -0.81, "ωB97M-V": -0.87, "spread": "0.26 eV (35%)"}, "vibrations": "calculated", "desorption": {"log10_prefactor_per_second_at_250_C": 18.2, "log10_rate_constant_per_second": {"r²SCAN+rVV10": [10.6, 12.0, 13.0], "rev-vdW-DF2": [11.7, 12.9, "at once"], "optB88-vdW": [8.6, 10.4, 11.7], "HSE06-D3(BJ)": [9.9, 11.5, 12.5], "ωB97M-V": [9.2, 11.0, 12.1], "spread": [3.1, 2.5, null]}}}, "fastest_reaction_by_r²SCAN+rVV10_at_250_C": {"equation": "N–H* + SiMe₂(NMe₂)₂ → N–SiMe₂(NMe₂)* + HNMe₂", "sort": "exchange of its NMe₂ with the face's N–H", "lengths_at_its_top_Å": {"N–H, parting": 1.69, "H–N, forming": 1.07, "Si–N, forming": 2.45}, "reaction_energy_with_the_by_product_in_the_gas_eV": {"r²SCAN+rVV10": -0.47, "rev-vdW-DF2": -0.41, "optB88-vdW": -0.56, "HSE06-D3(BJ)": -0.62, "ωB97M-V": -0.55, "spread": "0.21 eV (45%)"}, "desorption_barrier_of_the_by_product_eV": {"r²SCAN+rVV10": 0.43, "rev-vdW-DF2": 0.41, "optB88-vdW": 0.52, "HSE06-D3(BJ)": 0.48, "ωB97M-V": 0.45, "spread": "0.11 eV (26%)"}, "vibrations": "calculated", "log10_prefactor_per_second_at_250_C": 11.3}}}, "inhibitor_layers": {"Ru(0001)": {"form": "a layer of SiC₆H₁₇N₂ from SiMe₂(NMe₂)₂, held by C–Ru and N–Ru bonds (SiMe₂(NMe₂)₂ → SiC₆H₁₇N₂* + ½ H₂)", "molecules_in_the_cell": 3, "molecules_per_nm2": 1.9, "height_Å": 5.5, "bonds_to_the_face": {"C–Ru": {"for_each_molecule": 1.7, "mean_Å": 2.22}, "N–Ru": {"for_each_molecule": 1.3, "mean_Å": 2.29}}, "share_of_the_face_hidden_from_above": 0.93, "widest_opening_from_above_Å": 1.3, "widest_opening_with_one_missing_Å": 5.4, "energy_of_adding_the_first_eV": {"r²SCAN+rVV10": -2.2, "rev-vdW-DF2": -1.79, "optB88-vdW": -1.77, "spread": "0.43 eV (20%)"}, "loss_by_heat": {"equation": "C₆H₁₇N₂Si* → CH₂* + C₅H₁₅N₂Si*", "doubts": ["Only the scission of one of each molecule's Si–C bonds was searched. Its other bonds may part far sooner.", "Some of these results are doubtful; see the notes after them."], "reaction_energy_eV": {"r²SCAN+rVV10": -0.59, "rev-vdW-DF2": -0.53, "optB88-vdW": -0.32, "spread": "0.27 eV (46%)"}, "vibrations": "calculated and estimated", "log10_rate_of_crossing_its_top_per_molecule_per_second": {"r²SCAN+rVV10": [10.8, 11.1, 11.4], "rev-vdW-DF2": [10.8, 11.2, 11.4], "optB88-vdW": [8.9, 9.6, 10.1], "spread": [1.9, 1.6, 1.3]}, "notes_on_the_results": {"doubts": ["By r²SCAN+rVV10 at 250 °C its product mostly falls back, so its rate of crossing is an upper limit on its decomposing by this path.", "In C₆H₁₇N₂Si* → CH₂* + C₅H₁₅N₂Si* nothing was followed to the gas. Its products were reached by no joined path, and may still lie far above their lowest places. So the molecule may decompose nearly as fast as it crosses that top.", "Its reaction energy is that of a lower form of the product, to which no way was calculated."]}}, "loss_by_H₂": {"equation": "C₆H₁₇N₂Si* + H₂ → SiMe₂(NMe₂)₂ + H*", "doubts": ["Some of these results are doubtful; see the notes after them."], "reaction_energy_with_the_by_product_in_the_gas_eV": {"r²SCAN+rVV10": 0.63, "rev-vdW-DF2": 0.38, "optB88-vdW": 0.56, "spread": "0.25 eV (40%)"}, "vibrations": "calculated", "log10_rate_per_molecule_per_second": {"r²SCAN+rVV10": [0.7, 1.6, 2.1], "rev-vdW-DF2": [0.1, 0.9, 1.4], "optB88-vdW": [-0.5, 0.5, 1.1], "spread": [1.2, 1.1, 1.0]}, "notes_on_the_results": {"doubts": ["The layer is crowded, in that its weakest molecule gains 1.4 eV less than a lone one in r²SCAN+rVV10. Any one molecule's loss can relieve that, so a fast loss may only thin the layer."]}}}, "Si₃N₄": {"no_layer": "No layer was built, since by r²SCAN+rVV10 the whole molecule leaves within a second even at 100 °C, and no reaction that was found would leave a lasting product within an hour at 1 kPa and up to 400 °C."}}, "precursor_on_a_full_layer": {"Ru(0001)": {"note": "These take the layer as given, though r²SCAN+rVV10 doesn't show it to stay at 150 or 250 or 350 °C.", "whole_molecule": {"held_by": "no bond or hydrogen bond, going by distances", "shortest_distances_Å": {"its O to an inhibitor's H": 2.48}, "height_of_its_Ru_above_the_undisturbed_layer's_highest_heavy_atom_Å": 1.5, "bader_charge_of_the_bound_molecule_e": -0.04, "binding_energy_eV": {"r²SCAN+rVV10": -0.51, "rev-vdW-DF2": -0.39, "optB88-vdW": -0.63, "spread": "0.24 eV (47%)"}, "vibrations": "estimated", "desorption": {"log10_rate_constant_per_second": {"r²SCAN+rVV10": [12.9, "at once", "at once"], "rev-vdW-DF2": ["at once", "at once", "at once"], "optB88-vdW": [11.4, 12.6, "at once"]}}}, "fastest_reaction_by_r²SCAN+rVV10_at_250_C": {"equation": "Ru(tmm)(CO)₃ → C₇H₅O₃Ru* + H*, by C–H scission", "doubts": ["Some of these results are doubtful; see the notes after them."], "sort": "scission of one of its C–H bonds", "lengths_at_its_top_Å": {"C–H, parting": 1.56}, "reaction_energy_eV": {"r²SCAN+rVV10": -0.39, "rev-vdW-DF2": 0.03, "optB88-vdW": -0.02, "spread": "0.42 eV (108%)"}, "vibrations": "estimated", "log10_prefactor_per_second_at_250_C": 11.5, "notes_on_the_results": {"doubts": ["By r²SCAN+rVV10 at 250 °C its H could return within a second, so its rate holds only if that H is carried off.", "Its saddle wasn't followed down to the reactants and the products.", "The search moved inhibitors by up to 3.2 Å across the face, and the energies include that. No barrier to those moves was calculated, so the layer may block more than this shows."]}}, "other_reactions": [{"equation": "[C₆H₁₇N₂Si]* + Ru(tmm)(CO)₃ → [C₆H₁₇N₂Si]Ru(tmm)(CO)₂* + CO, where the inhibitor's group is in square brackets", "doubts": ["Its by-product was started where a simple model of dispersion holds it well, so it may bind more strongly elsewhere on the surface.", "Some of these results are doubtful; see the notes after them."], "r²SCAN+rVV10": {"reaction_energy_with_the_by_product_in_the_gas_eV": 0.87}, "notes_on_the_results": {"doubts": ["Its saddle wasn't followed down to the reactants and the products."]}}]}}, "precursor_on_a_layer_with_one_molecule_missing": {"Ru(0001)": {"note": "These take the layer as given, though r²SCAN+rVV10 doesn't show it to stay at 150 or 250 or 350 °C.", "not_searched": ["No further reaction was searched, since in the learned potential the precursor reacts freely with the face itself."], "whole_molecule": {"held_by": "bonding of its C to the face's Ru, bonding of its O to the face's Ru and bonding of its Ru to the face's Ru", "shortest_distances_Å": {"its C to the face's Ru": 2.04}, "height_of_its_Ru_above_the_undisturbed_layer's_highest_heavy_atom_Å": -2.4, "bader_charge_of_the_bound_molecule_e": -1.74, "binding_energy_eV": {"r²SCAN+rVV10": -3.38, "rev-vdW-DF2": -2.74, "optB88-vdW": -2.5, "spread": "0.88 eV (26%)"}, "vibrations": "estimated", "desorption": {"log10_prefactor_per_second_at_250_C": 19.5, "log10_rate_constant_per_second": {"r²SCAN+rVV10": [-20.5, -12.8, -7.7], "rev-vdW-DF2": [-13.0, -6.7, -2.5], "optB88-vdW": [-10.0, -4.3, -0.5], "spread": [10.5, 8.5, 7.2]}}}}}, "comparison": {"about": "These are calculated steps on ideal slabs, and no forecast of whether or where a film grows, even where the methods agree. A rule that we built on such steps called 22 of 50 published cases of selective deposition rightly (44%), where always saying “no selectivity” gets 25. What follows comes from the same states as the rates above. The precursor's uptake is how often an empty site gains it for at least a second. Where the bound molecule stays that long, every collision is assumed to count, less any that a calculated saddle before that state turns back. Otherwise it's the collisions times the chance of its likeliest reaction that leaves its central atom there. It has a range where a product can fall back or carry that atom off, or where the whole molecule, if it ignored its neighbours, would fill most sites but leaves within a second, as the further step that uses that state up takes a second or no time. Where r²SCAN+rVV10 has a by-product leave within that second, its calculated exit is the further step, and gives no range. By our own criterion the inhibitor stays where a lone molecule takes the layer's form within 100 s at 100 Pa, and then can't return to the gas within a second. A form that loses an H to a metal, or an acidic one to a bare metallic nitride's N or a metal's adsorbed O (whose hop to the metal is assumed), stays instead unless it's over 0.2 eV uphill in free energy, with that H adsorbed or gone as H₂ at 0.1 Pa, and always where we lack the H's energy. The layer is then taken to be complete, unless heat removes one of its molecules, or takes one over the top of a scission on a metal (other than a β hydrogen's), within a second, which may only thin it, and the precursor then has no rate. Nor has it where a form that wouldn't last crosses such a top, or loses one of two fragments other than H, sooner than it returns to the gas. Otherwise, where no form stays the surface is taken to be clean, though a few molecules may still break there, and where only another form does, whose layer wasn't calculated, the precursor has no rate. A layer is full by our own cut-off on what a further molecule gains, and a missing molecule's site is as it was before the inhibitor came. Further bonds, cross-links and reactions of a molecule's leftover ligands are left out, and only a few sorts of loss were searched. A form that has given off a by-product is assumed not to return, though on a hydroxylated oxide it might, by taking a neighbouring OH's proton.", "the_inhibitor's_fate": {"Ru(0001)": {"note": "These leave out a possible way of decomposing, which wasn't searched.", "r²SCAN+rVV10": ["thins or decomposes", "thins or decomposes", "thins or decomposes"], "rev-vdW-DF2": ["thins or decomposes", "thins or decomposes", "thins or decomposes"], "optB88-vdW": ["thins or decomposes", "thins or decomposes", "thins or decomposes"]}, "Si₃N₄": {"r²SCAN+rVV10": ["reacts too slowly to stay", "reacts too slowly to stay", "reacts too slowly to stay"], "rev-vdW-DF2": ["reacts too slowly to stay", "reacts too slowly to stay", "reacts too slowly to stay"], "optB88-vdW": ["reacts too slowly to stay", "reacts too slowly to stay", "reacts too slowly to stay"], "HSE06-D3(BJ)": ["reacts too slowly to stay", "reacts too slowly to stay", "reacts too slowly to stay"], "ωB97M-V": ["reacts too slowly to stay", "reacts too slowly to stay", "reacts too slowly to stay"]}}, "log10_of_the_precursor's_uptake_on_Ru(0001)_over_that_on_Si₃N₄": {"without the inhibitor": {"r²SCAN+rVV10": ["9.8 to 14.6", "8.8 to 13.8", "8.1 to 12.2"], "rev-vdW-DF2": ["10.0 to 16.0", "8.9 to 14.4", "8.2 to 12.8"], "optB88-vdW": ["6.9 to 13.1", "6.4 to 11.8", "6.1 to 10.5"], "spread": [3.1, 2.6, 2.3]}}, "at_250_C": {"the inhibitor": "By r²SCAN+rVV10, on Ru(0001) the inhibitor thins or decomposes, and on Si₃N₄ it reacts too slowly to stay. On Ru(0001) heat breaks up a better-held molecule of the layer in very roughly 10^-11 s (C₆H₁₇N₂Si* → CH₂* + C₅H₁₅N₂Si*, -0.6 eV), though its fragments may rejoin. What that leaves can differ from the calculated gap. On Ru(0001) H₂ removes a better-held molecule of the layer in about 10^-2 s (C₆H₁₇N₂Si* + H₂ → SiMe₂(NMe₂)₂ + H*, +0.6 eV), which may only thin it, as it's crowded. What that leaves can differ from the calculated gap.", "without the inhibitor": "By r²SCAN+rVV10, on Ru(0001) the precursor binds by 4.2 eV and stays, and is assumed to be taken up at every collision, which is an upper limit, as any barrier on its way in is left out. On Ru(0001) its bound state already has a bond far longer than in the gas, and so is partly reacted. On Si₃N₄ the precursor is taken up by reacting (Ru(tmm)(CO)₃ → Ru(tmm)(CO)₂* + CO), at about 10^-10 s⁻¹, or at about 10^-5 s⁻¹ if the product of another path (N–H* + Ru(tmm)(CO)₃ → N–Ru(CO)₃(tmm·H)*), which can fall back, is used up at once. Its calculated uptake is at least tenfold faster on Ru(0001) by all 3 methods."}}, "run_times": {"about": "Measured hours of all the calculations that this pair draws on, most of which other records share. A card is a GPU.", "programs": ["dft", "dft", "PET-MAD-S 1.6.0", "simple-dftd3 1.7"], "r²SCAN+rVV10": {"core_hours": 1537.87}, "rev-vdW-DF2": {"core_hours": 208.76}, "optB88-vdW": {"core_hours": 217.77}, "HSE06-D3(BJ)": {"core_hours": 1.82, "card_hours": 0.08}, "ωB97M-V": {"core_hours": 2.45, "card_hours": 0.15}, "searches, and other runs": {"core_hours": 502.17, "card_hours": 0.19}}}